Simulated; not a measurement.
{"formula": "Cs2CdBr4", "space_group": "P2_1/c", "property": "band gap", "method": {"name": "HSE06, without phonons or spin–orbit coupling, but for the values that name the coupling", "program": "dft"}, "caution": "The crystal's structure or ground state is in some doubt; see the notes after the results.", "structure": {"cell": {"a": 7.709, "b": 10.191, "c": 15.811, "beta": 117.85}, "sites": [["Cs", "4e", 0.0537, 0.0114, 0.3263], ["Cs", "4e", 0.3762, 0.1152, 0.1088], ["Cd", "4e", 0.3315, 0.7202, 0.0741], ["Br", "4e", 0.1167, 0.6683, 0.4097], ["Br", "4e", 0.2219, 0.6896, 0.6952], ["Br", "4e", 0.3278, 0.0324, 0.5842], ["Br", "4e", 0.3201, 0.1817, 0.8682]], "relaxed_in": "r²SCAN+rVV10", "starting_structure": "a calculated one from the Materials Project"}, "values": {"band_gap_eV": 4.6, "gap_type": "direct", "valence_top_at": "Γ", "conduction_bottom_at": "Γ", "least_direct_gap_eV": 4.6, "band_gap_with_spin_orbit_eV": 4.51}, "ground_state": {"method": "r²SCAN+rVV10", "program": "dft", "energy_above_hull_meV_per_atom": 21, "band_gap_eV": 3.93, "magnetic_order": "none"}, "notes_on_the_results": {"notes": ["The gap with spin–orbit coupling is HSE06's, less the 0.09 eV that the coupling takes from the gap in r²SCAN on this structure.", "The remaining notes are on the crystal's structure and ground state.", "Another structure of this formula, one built by analogy with a form of Cs₂CdCl₄, in space group I4/mmm, lies 15 meV per atom below the crystal."], "on_the_method": {"known_error": "In our tests on ten ionic halides to which it gave 4 to 6 eV, HSE06 was 1.1 to 2.6 eV narrower than the measured band gap."}}, "run_times": {"this_property": ["HSE06 single point with band energies (28 atoms, 6 k-points, bands at 6 k-points): 46 s on 32 vCPUs (AMD EPYC).", "r²SCAN single point (28 atoms, 12 k-points): 20 s on 4 vCPUs (AMD EPYC).", "r²SCAN single point (28 atoms, 40 k-points): 22 s on 16 vCPUs (AMD EPYC).", "r²SCAN single point with band energies, 2 runs (28 atoms, 12 k-points): 12 s (bands at 5 k-points) and 30 s (bands at 34 k-points) on 16 vCPUs (AMD EPYC).", "r²SCAN+SOC single point with band energies (28 atoms, 12 k-points, with a search for the band edges over many further k-points): 38 s on 16 vCPUs (AMD EPYC).", "Together these used 53 vCPU-minutes.", "Of these, the runs added for a study of the band edges with spin–orbit coupling (methods run: r²SCAN, r²SCAN+SOC) used 29 vCPU-minutes.", "A calculation may also rest on runs that weren't added for it."]}}